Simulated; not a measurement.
{"subject": "Diffusion of one Co adatom on two layers of pseudomorphic Ni on Cu(111)", "series": ["Adatoms on two layers of pseudomorphic Ni on Cu(111), in which the adatom changes", "Co adatoms on Cu(111), with a pseudomorphic cap beneath them, in which the cap changes"], "substrate": "The cell has Cu₄₈Ni₃₂ and one adatom, in 10.08 × 10.08 Å at 60°, and is 23.7 Å high. It was cut from the fcc crystal (a = 3.564 Å in PBEsol), with close-packed rows along x, and its lowest 32 atoms are held. The added element's arrangement is a chosen model, begun on the sites that continue the metal's own stacking, and wasn't compared with others, such as mixed, clustered or misfitted ones. In PBEsol the slab's moments of over 0.3 μB are all parallel. The clean slab was relaxed in each semilocal method, also from one random shake, which found nothing lower by over 0.02 eV. No other reconstruction was tried, whatever the real face does.", "method": {"PBEsol": "Plane-wave PAW in the DFT code, with a cutoff of 420 eV (the middle of a smooth one), 3 × 3 k-points centred on Γ, Gaussian smearing of 0.15 eV extrapolated to zero, and a dipole correction. Spin is collinear, with a free moment. Each site and saddle is converged to 0.03 eV/Å on DFT's own forces, and each saddle's DFT curvature along its path is negative or nearly zero, unless a doubt says otherwise. Forces had an SCF tolerance of 1e-6 eV an atom, which is looser than the default. Each energy had the default, and the program's search for lower electronic states. In a magnetic slab that search keeps the order of the slab's moments.", "r²SCAN+rVV10": "Converged in the same way at its own lattice constant (-0.1%), with a cutoff of 510 eV. Its points began at PBEsol's, and it had no search of its own for other sites or paths.", "RPBE": "Converged in the same way at its own lattice constant (+3.1%), with a cutoff of 420 eV. Its points began at PBEsol's, and it had no search of its own for other sites or paths.", "search": "The learned potential PET-OMat-S v1.0.0, corrected to this case's 10 PBEsol points, proposed the structures. From 6 unlike places it found 2 sites and traced 2 paths between sites, and 4 exchanges with one surface atom, of which DFT followed the lowest if it came within about 0.6 eV of the hops. Every energy here is DFT's, but which sites a saddle joins, and the stability of each point in other directions, rest on that corrected potential. An exchange that DFT didn't follow can still end far below the adatom's lowest site.", "left_out": "The energies have no zero-point or thermal part, and no spin–orbit coupling. The cell is neutral, and the surface has no defects but those named."}, "known_errors": ["No measurement on a strained, capped, alloyed or partly covered metal was compared. Against 87 measured barriers on flat faces, mostly of metals, r²SCAN+rVV10's median error is 26% (0.08 eV), more often too high than too low, which misses our mark of 20%. Between cases that share an adatom or a substrate and differ by over 0.1 eV, it has the right order in 169 of 186 pairs, with a mean error of 47% of the mean difference. The measurements have errors too, and those of different laboratories sometimes differ severalfold. On the 67 that all three have, the median errors are 25% in r²SCAN+rVV10, 26% in PBEsol and 19% in RPBE.", "Against 26 measured adsorption energies of metal atoms, nearly all on metals, r²SCAN+rVV10's median error is 26% (0.53 eV; always guessing the measured median gives 15%), and it binds too strongly in 21. That misses our mark of 10%.", "A harder search from other starts, begun on another potential, was made for 24 random cases of this sort. It changed none of 31 barriers by over 0.03 eV, and 2 more had a value in only one of the searches. Rearranged structures are only met by chance, and it met one over 0.1 eV below the usual search's lowest in 1 of those cases. In one its lowest site was 1.6 eV (20%) higher.", "In 15 random cases on flat metals, two more layers with a finer k-mesh and more vacuum changed barriers by a mean of 0.01 eV (2% of their mean size) and at most 0.03 eV, and adsorption energies by a mean of 0.04 eV (1% or less of their mean size) and at most 0.14 eV. In 1 case the larger cell gave no barrier. In one more the two cells' lowest sites were unlike structures, 2.8 eV apart.", "In 11 random cases on flat metals, a wider cell changed barriers by a mean of 0.01 eV (3% of their mean size) and at most 0.07 eV, and adsorption energies by a mean of 0.04 eV (1% of their mean size) and at most 0.11 eV. In one more the two cells' lowest sites were unlike structures, 1.1 eV apart."], "meanings": "An adsorption energy is from the clean slab and the free atom, and is negative where the atom binds. A barrier for hopping is the highest saddle on the lowest route that was found from the adatom's lowest site to a copy of it, less that site's energy. A structure counts as rearranged, and not as a site, if an atom of the slab has left its place, or if the adatom lies over 2 Å below where it would touch the slab from above (by covalent radii).", "energies_eV": {"barrier for hopping, in the easiest direction": {"PBEsol": 0.134, "r²SCAN+rVV10": 0.076, "RPBE": 0.113}, "adsorption energy": {"PBEsol": -4.471, "r²SCAN+rVV10": -3.632, "RPBE": -3.204}}, "agreement_between_methods": ["The barrier for hopping spans 0.058 eV among these 3 methods, or 54% of their mean size.", "The adsorption energy spans 1.267 eV among these 3 methods, or 34% of their mean size.", "They agree on the sign of each energy that more than one of them gives."], "rates_per_second": {"about": "At 25, 100, 250 and 400 °C, for crossing one copy of that saddle from the site that its barrier counts from, by transition-state theory with no tunnelling or recrossing. Every method takes PBEsol's prefactors, which treat the adatom alone, on a held slab, as a quantum harmonic oscillator. The prefactors haven't been checked against measurements, and an error of 0.1 eV in a barrier changes a rate 49-fold at 25 °C and 5.6-fold at 400 °C.", "hopping, in the easiest direction": {"prefactor": "3.3e12, 3.3e12, 3.3e12, 3.3e12 (from vibrations of 4.1, 4.1 and 6.8 THz at the site, and 5.0 and 6.9 THz across the saddle)", "note": "The barrier is under 3 kT from 25 °C in r²SCAN+rVV10, and from 250 °C in PBEsol and RPBE. The motion is then no longer by separate hops, and the rate is only a scale.", "PBEsol": "1.8e10, 5.1e10, 1.7e11, 3.3e11", "r²SCAN+rVV10": "1.7e11, 3.1e11, 6.1e11, 8.9e11", "RPBE": "4.1e10, 9.8e10, 2.7e11, 4.7e11", "fastest_over_slowest": "9.6, 6.1, 3.6, 2.7"}}, "routes_in_PBEsol": {"barrier for hopping, in the easiest direction": "Routes of this height span the whole plane. On the corrected potential one of them has 2 moves, of 1.5 and 1.5 Å, and advances by (-1.3, 2.2) Å."}, "sites_and_saddles_in_PBEsol": {"lowest site": {"place": "an hcp hollow (above an atom of the second layer)", "nearest_neighbours_A": "3 Ni at 2.20", "height_over_the_clean_slab's_outermost_atom_A": 1.55, "most_displaced_atom_of_the_slab": "Ni, by 0.11 Å", "adatom's_Bader_charge_e": 0.18, "adatom's_Hirshfeld_moment_muB_along_the_top_layer's": 2.16, "change_in_the_work_function_eV": -0.45, "atoms_around_the_adatom_A": "Co 0.00 0.00 0.00; Ni -1.35 0.78 -1.55; Ni 1.36 0.78 -1.55; Ni 0.00 -1.57 -1.55; Ni 0.00 2.90 -1.54; Ni -2.51 -1.45 -1.54; Ni 2.51 -1.45 -1.54; Ni 0.00 0.00 -3.46; Ni -2.53 2.92 -1.55; Ni 2.53 2.92 -1.55; Ni -3.80 0.73 -1.55; Ni 3.80 0.73 -1.55; Ni -1.27 -3.66 -1.56; Ni 1.27 -3.66 -1.56"}, "saddle of the hop": {"energy_over_the_lowest_site_eV": 0.134, "place": "a bridge", "nearest_neighbours_A": "2 Ni at 2.16, 1 Ni at 2.46", "height_over_the_clean_slab's_outermost_atom_A": 1.56, "most_displaced_atom_of_the_slab": "Ni, by 0.18 Å", "adatom's_Bader_charge_e": 0.18, "adatom's_Hirshfeld_moment_muB_along_the_top_layer's": 2.16, "change_in_the_work_function_eV": -0.45, "adatom's_rough_share_of_the_motion_along_the_path": 0.9, "atoms_around_the_adatom_A": "Co 0.00 0.00 0.00; Ni 1.43 -0.15 -1.61; Ni -1.43 -0.15 -1.61; Ni 0.00 1.96 -1.48; Ni 0.00 -2.24 -1.49; Ni 0.00 -0.85 -3.48; Ni -2.54 2.05 -1.55; Ni 2.54 2.05 -1.55; Ni 2.55 -2.34 -1.56; Ni -2.55 -2.34 -1.56; Ni 1.27 1.32 -3.50; Ni -1.27 1.32 -3.50; Ni -3.82 -0.16 -1.57; Ni 3.82 -0.16 -1.57"}, "other site 1": {"energy_over_the_lowest_site_eV": 0.067, "place": "an fcc hollow (above no atom of the second layer)", "nearest_neighbours_A": "3 Ni at 2.20", "height_over_the_clean_slab's_outermost_atom_A": 1.57, "most_displaced_atom_of_the_slab": "Ni, by 0.10 Å", "adatom's_Bader_charge_e": 0.18, "adatom's_Hirshfeld_moment_muB_along_the_top_layer's": 2.15, "change_in_the_work_function_eV": -0.45, "atoms_around_the_adatom_A": "Co 0.00 0.00 0.00; Ni -1.35 -0.78 -1.55; Ni 0.00 1.56 -1.55; Ni 1.35 -0.78 -1.55; Ni -2.52 1.45 -1.55; Ni 2.52 1.45 -1.55; Ni 0.00 -2.91 -1.55; Ni 1.25 0.72 -3.49; Ni -1.25 0.72 -3.50; Ni 0.00 -1.45 -3.50; Ni -1.26 3.65 -1.57; Ni -3.79 -0.73 -1.57; Ni 1.26 3.65 -1.57; Ni -2.53 -2.92 -1.57; Ni 3.80 -0.74 -1.57; Ni 2.54 -2.92 -1.57"}}, "clean_surface": {"work_function_eV": {"PBEsol": 5.16, "r²SCAN+rVV10": 4.86, "RPBE": 4.74}, "top_layer's_d_band_centre_from_the_Fermi_level_eV": {"PBEsol": {"Ni": -1.44}}, "largest_Hirshfeld_moment_of_an_atom_muB": {"PBEsol": 0.65, "r²SCAN+rVV10": 0.86, "RPBE": 0.72}}, "free_atom": {"moment_muB": {"PBEsol": 3.0, "r²SCAN+rVV10": 3.0, "RPBE": 3.0}}, "run_times": ["r²SCAN+rVV10 relaxation of a bulk metal in the DFT code (1 atoms): 8 s on 8 vCPUs (AMD EPYC).", "r²SCAN+rVV10 relaxation of a clean slab (80 atoms): 562 s on 16 vCPUs (AMD EPYC).", "PBEsol relaxation of a bulk metal in the DFT code (1 atoms): 7 s on 8 vCPUs (AMD EPYC).", "PBEsol relaxation of a clean slab, 2 runs (80 atoms): 41 to 238 s each on 16 vCPUs (AMD EPYC).", "search for sites and paths on the learned potential PET-OMat-S v1.0.0 (81 atoms): 166 s on 8 vCPUs (AMD EPYC).", "PBEsol single points that steer the search in the DFT code, 3 runs (81 atoms): 16 to 45 s each on one H100.", "search for sites and paths on the learned potential PET-OMat-S v1.0.0, corrected to the DFT points so far, 3 runs (81 atoms): 83 to 212 s each on 8 vCPUs (AMD EPYC).", "PBEsol points that settle a minimum, and its search for lower states, in the DFT code, 2 runs (81 atoms): 32 s each on one H100.", "PBEsol points that settle a saddle, and its search for lower states, in the DFT code (81 atoms): 55 s on one H100.", "PBEsol single point of a clean slab, with the search for lower states, in the DFT code (80 atoms): 325 s on 16 vCPUs (AMD EPYC).", "PBEsol states of a free atom in the DFT code (1 atoms): 26 s on 8 vCPUs (AMD EPYC).", "PBEsol single points for the adatom's vibrations in the DFT code, 2 runs (81 atoms): 28 to 38 s each on one H100.", "r²SCAN+rVV10 single point of a clean slab, with the search for lower states, in the DFT code (80 atoms): 905 s on 16 vCPUs (AMD EPYC).", "r²SCAN+rVV10 states of a free atom in the DFT code (1 atoms): 152 s on 8 vCPUs (AMD EPYC).", "r²SCAN+rVV10 points that settle a minimum, and its search for lower states, in the DFT code, 2 runs (81 atoms): 69 s each on one H100.", "r²SCAN+rVV10 points that settle a saddle, and its search for lower states, in the DFT code (81 atoms): 102 s on one H100.", "RPBE relaxation of a bulk metal in the DFT code (1 atoms): 6 s on 8 vCPUs (AMD EPYC).", "RPBE relaxation of a clean slab, 2 runs (80 atoms): 49 to 241 s each on 16 vCPUs (AMD EPYC).", "RPBE single point of a clean slab, with the search for lower states, in the DFT code (80 atoms): 284 s on 16 vCPUs (AMD EPYC).", "RPBE states of a free atom in the DFT code (1 atoms): 30 s on 8 vCPUs (AMD EPYC).", "RPBE points that settle a minimum, and its search for lower states, in the DFT code, 2 runs (81 atoms): 49 to 56 s each on one H100.", "RPBE points that settle a saddle, and its search for lower states, in the DFT code (81 atoms): 55 s on one H100."]}